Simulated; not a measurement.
{"formula": "BaYbSi4N7", "space_group": "P6_3mc", "property": "lattice thermal conductivity", "of": {"temperature_K": 600}, "method": {"name": "the phonons' Boltzmann equation with three-phonon, four-phonon and isotope scattering but none by spins, and wave-like tunnelling between branches, on forces from r²SCAN", "program": "The DFT code, phono3py 4.13 and FourPhonon 1.3, with our own scripts for the force constants", "known_error": "In our test of r²SCAN near 300 K on 44 crystals that are bonded in three dimensions, it lay typically 13% above single crystals' measured values and 50% above polycrystals', and one in ten was off by a factor of 2. None of those was a metal or a magnet, or held hydrogen."}, "notes": ["The crystal is taken as perfectly ordered, and any mixing of its elements on one kind of site, as in a solid solution, would usually lower the conductivity, and greatly if their masses differ widely.", "The conductivity is a mean over directions, for the perfect lattice as it is at 0 K, whether or not that survives to this temperature.", "The force constants were fitted to the forces in 54 randomly displaced supercells, with Born charges found by perturbation theory with PBEsol+U, on the crystal as relaxed in that, with a U of 5.4 eV on Yb.", "The forces are those of the ferromagnetic state that was calculated, at 0 K. Heat that the spins carry is left out, and so is their scattering of phonons. That scattering would lower the lattice's part, above all where the spins are disordered. In our test at 300 K, MnF₂, MnO and MnTe, and NiO and Fe₂O₃ with a U, came out at 0.7 to 1.4 times their measured conductivities, but Cr₂O₃ at 3.4 times.", "The strongest bonds set the cubic forces' share, which says little of a loosely held atom.", "The carriers' medians are weighted by the heat that each mode carries, and that of the free path needn't be the product of the other two. These medians follow whichever modes still carry the heat, so more scattering can raise them.", "Branches are counted from the lowest at each wavevector.", "The phonons' mesh has 245 wavevectors, and a listed mode's share of the heat is that of all its equivalent wavevectors together. The modes nearest Γ also stand for the longer waves that the mesh misses, so their shares, and those of the lowest frequencies, depend on the mesh.", "Tunnelling between branches is in the conductivity, and is left out of the shares of the heat and of the medians.", "An element's sites are numbered in the order in which the structure lists them.", "The heat capacity and the diffusivity too are the vibrations' alone.", "Wavevectors q are in the reciprocal axes of the conventional cell.", "The values leave out spin–orbit coupling.", "The remaining notes are on the crystal's structure and ground state.", "r²SCAN binds trivalent Yb too weakly, by about 0.6 eV for each Yb atom beyond its usual error, and divalent YbCl₂ by 0.4, in our tests against measurement. It also puts Yb's filled 4f levels too high, which narrows the gap of a compound of divalent Yb or closes it.", "Beside the open 4f shell of trivalent Ce, Eu or Yb, the gap in r²SCAN usually opens at the 4f levels, and was 4 to 8 times too narrow in our tests on five oxides.", "r²SCAN can choose the wrong magnetic order, or give one to a crystal that really has none."], "caution": "Some of these results are doubtful; see the notes after them.", "structure": {"cell": {"a": 6.024, "c": 9.819}, "sites": [["Ba", "2b", "1/3", "2/3", 0], ["Yb", "2b", "1/3", "2/3", 0.3736], ["Si", "2a", 0, 0, 0.4508], ["Si", "6c", 0.1741, 0.8259, 0.6837], ["N", "2a", 0, 0, 0.2596], ["N", "6c", 0.1536, 0.8464, 0.5104], ["N", "6c", 0.4885, 0.5115, 0.7372]], "relaxed_in": "r²SCAN", "starting_structure": "a calculated one from the Materials Project"}, "values": {"conductivity_W_per_m_K": 5.7, "conductivity_by_axis_W_per_m_K": {"a": 5.5, "b": 5.5, "c": 6.2}, "isotopically_pure_conductivity_W_per_m_K": 5.8, "conductivity_in_100_nm_grains_W_per_m_K": 3.7, "conductivity_by_axis_within_one_100_nm_grain_W_per_m_K": {"a": 3.6, "b": 3.6, "c": 3.8}, "frequency_below_which_heat_is_carried_in_100_nm_grains_cm-1": {"50%": 81, "90%": 458}, "percent_of_heat_by_the_lowest_three_branches_in_100_nm_grains": 61, "lattice_thermal_diffusivity_mm2_per_s": 1.9, "isochoric_heat_capacity_MJ_per_m3_K": 3.03, "heat_carriers": {"median_free_path_nm": 61, "median_speed_km_per_s": 3.8, "median_lifetime_ps": 12, "percent_of_heat_capacity_that_carries_half_the_heat": 0.39}, "frequency_below_which_heat_is_carried_cm-1": {"50%": 67, "90%": 292}, "percent_of_heat_by_frequency_cm-1": {"0 to 50": 23, "50 to 100": 54, "100 to 150": 5, "150 to 200": 3, "200 to 250": 4, "250 to 300": 1, "300 to 350": 2, "350 to 400": 1, "400 to 450": 1, "450 to 500": 2, "over 500": 5}, "percent_of_heat_by_branch": {"1": 23, "2": 29, "3": 23, "4": 1, "5": 3, "6": 0, "7 to 78": 21}, "modes_that_carry_the_most_heat": [{"branch": 2, "at": "q = (1/7, 0, 1/5)", "equivalent_wavevectors": 12, "frequency_cm-1": 51, "speed_km_per_s": 4.1, "lifetime_ps": 26, "percent_of_heat": 8.5}, {"branch": 3, "at": "q = (1/7, 0, 0)", "equivalent_wavevectors": 6, "frequency_cm-1": 67, "speed_km_per_s": 6.7, "lifetime_ps": 15, "percent_of_heat": 8.3}, {"branch": 3, "at": "q = (1/7, 0, 1/5)", "equivalent_wavevectors": 12, "frequency_cm-1": 82, "speed_km_per_s": 6.0, "lifetime_ps": 11, "percent_of_heat": 7.9}, {"branch": 2, "at": "q = (1/7, 0, 0)", "equivalent_wavevectors": 6, "frequency_cm-1": 40, "speed_km_per_s": 4.2, "lifetime_ps": 30, "percent_of_heat": 6.4}, {"branch": 1, "at": "q = (1/7, 0, 1/5)", "equivalent_wavevectors": 12, "frequency_cm-1": 48, "speed_km_per_s": 3.9, "lifetime_ps": 21, "percent_of_heat": 6.2}, {"branch": 1, "at": "q = (1/7, 0, 0)", "equivalent_wavevectors": 6, "frequency_cm-1": 39, "speed_km_per_s": 4.0, "lifetime_ps": 29, "percent_of_heat": 5.5}, {"branch": 3, "at": "q = (0, 0, 1/5)", "equivalent_wavevectors": 2, "frequency_cm-1": 54, "speed_km_per_s": 7.5, "lifetime_ps": 32, "percent_of_heat": 5.5}, {"branch": 1, "at": "q = (0, 0, 1/5)", "equivalent_wavevectors": 2, "frequency_cm-1": 30, "speed_km_per_s": 4.3, "lifetime_ps": 40, "percent_of_heat": 2.3}], "heat_capacity_weighted_anharmonic_linewidth_percent_of_frequency": 1.5, "cubic_forces_at_classical_thermal_displacements_percent_of_harmonic": 17, "four_phonon_percent_of_heat_carrying_phonons_scattering": 4, "tunnelling_percent_of_conductivity": 8}, "ground_state": {"method": "r²SCAN", "program": "dft", "energy_above_hull_meV_per_atom": 0, "magnetic_order": "ferromagnetic", "kind_of_order_is_decided_in_this_method": false}, "notes_on_the_results": {"notes": ["The conductivity would be 5% higher without four-phonon scattering, and unchanged in the relaxation-time approximation.", "Our own correction for the longest sound waves, which phono3py's mesh samples poorly, gives 19% of the conductivity.", "The grains' walls are taken to scatter every phonon. The conductivity in grains includes 0.45 W/(m K) of tunnelling, which was calculated again with the walls' scattering added to the modes' widths. The values by axis within one grain include tunnelling.", "Tunnelling isn't calculated again for the mean values without four-phonon scattering and with one isotope of each element, but is held at 0.45 W/(m K).", "By the fitted force constants, the lowest optical mode at Γ is 99 cm⁻¹, moving the atoms mostly perpendicular to c, with 57% of its kinetic energy on Ba and 40% on Yb; and the lowest mode of the waves that double the cell, at A, is 69 cm⁻¹, moving the atoms mostly perpendicular to c, with 39% of its kinetic energy on Yb, 36% on Ba, 14% on Si (10% on Si2) and 11% on N. A mode can be low because its atoms are heavy, so these shares needn't show which atom is held most loosely.", "The fitted force constants give no imaginary phonon.", "Its stability wasn't tested further by a spectrum from frozen waves."]}, "run_times": {"this_property": ["Drawing of randomly displaced supercells: 2 s on 4 vCPUs (AMD EPYC).", "r²SCAN single point, 57 runs (spin-polarised): from 82 s (78 atoms, 24 k-points) to 8.7 min (130 atoms, 48 k-points) on 16 vCPUs (AMD EPYC), summing to 3.2 h.", "r²SCAN single point (130 atoms, 48 k-points, spin-polarised): 7.1 min on 32 vCPUs (AMD EPYC).", "PBEsol+U single point, 2 runs (26 atoms, 32 k-points, spin-polarised): 44 s to 1.8 min each on 4 vCPUs (AMD EPYC).", "PBEsol+U single point (26 atoms, 128 k-points, spin-polarised): 42 s on 16 vCPUs (AMD EPYC).", "PBEsol+U search for the lowest filling of the orbitals (26 atoms, 12 k-points, spin-polarised, light settings): 4.0 min on 4 vCPUs (AMD EPYC).", "PBEsol+U relaxation, 2 runs (26 atoms, spin-polarised): 88 s (144 k-points, 2 steps) and 3.2 min (75 k-points, 10 steps) on 16 vCPUs (AMD EPYC).", "PBEsol+U single point with band energies, 2 runs (26 atoms, 144 k-points, spin-polarised): 44 s (bands at 9 k-points) and 59 s (bands at 94 k-points) on 16 vCPUs (AMD EPYC).", "PBEsol+U DFPT permittivity and Born charges with their ground state (26 atoms, 96 k-points, 384-point k-mesh for the field's response in a reduced basis, spin-polarised): 9.7 min on 16 vCPUs (AMD EPYC).", "phono3py and FourPhonon, phonon Boltzmann transport with three-phonon scattering and randomly sampled four-phonon processes, after a fit of force constants to given forces (26 atoms, 245 three-phonon q-points): 5.4 min on 16 vCPUs (AMD EPYC).", "Together these used 62 vCPU-hours."]}}